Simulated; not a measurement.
{"formula": "Mg11Rh4In9", "space_group": "Cmmm", "property": "relaxed structure and formation energy", "method": {"name": "r²SCAN", "program": "dft", "known_error": "On alloys and other crystals with few anions or none in our tests, it missed measured formation enthalpies by 0.05 eV per atom and volumes by 1.5% on average. Its competing phases and elements may have used any of our builds. Put on one zero, their energies agreed within 0.13 meV per atom in nine of ten, but about one magnetic run in fifty ended in another state."}, "notes": ["DFT took every step of the relaxation. No distortion of lower symmetry was looked for, except any that an order of spins or orbitals brings, so the crystal may be unstable against one.", "The hull is built from a list of measured and predicted phases of these elements, in the same method. Most of those were relaxed by a learned potential and then loosely by DFT, which in a few left the potential's cell as it was.", "In our tests the cohesive energies of 22 transition metals missed by 0.4 eV per atom on average, and a compound carries its elements' errors in proportion.", "The states at the Fermi level are averaged over about 0.1 eV.", "A label such as Mg1 counts that element's sites, in the structure's order.", "The formation energy is relative to hcp Mg, fcc Rh and tetragonal In.", "Our list of phases has no other structure of this formula, so none was compared."], "values": {"formation_energy_eV_per_atom": -0.303, "energy_above_hull_meV_per_atom": 34, "cohesive_energy_eV_per_atom": 2.89, "band_gap_eV": 0.0, "states_at_fermi_level_per_eV_per_atom": 0.38, "unenhanced_sommerfeld_coefficient_mJ_per_K2_per_mol_of_atoms": 0.89, "density_g_per_cm3": 5.94, "volume_Å3_per_atom": 19.95, "magnetic_order": "none", "dimensions_of_bonding": 3, "is_polar": false, "nearest_neighbours_Å": {"Mg–Rh": 2.68, "Rh–In": 2.85, "Mg–In": 2.93}, "neighbours": {"Mg1": "8 In at 3.07 Å and 4 Mg (2 at 3.21 and 2 at 3.39 Å) [cuboctahedron]", "Mg2 and Mg4": "4 Rh at 2.69 to 2.70 Å and 6 In at 3.10 to 3.21 Å", "Mg3": "8 In (4 at 3.14 and 4 at 3.16 Å) and 5 Mg (1 at 3.21, 2 at 3.39 and 2 at 3.42 Å)", "Mg5": "2 Rh at 2.68 Å, 6 In (2 at 2.93, 2 at 2.94 and 2 at 3.18 Å) and 4 Mg (1 at 3.28, 2 at 3.39 and 1 at 3.42 Å)", "Rh": "6 Mg (2 at 2.68, 2 at 2.69 and 2 at 2.70 Å) and 3 In (1 at 2.85, 1 at 2.86 and 1 at 2.91 Å)", "In1": "4 Rh at 2.85 Å, 8 Mg (4 at 3.10 and 4 at 3.11 Å) and 2 In at 3.39 Å", "In2": "1 Rh at 2.91 Å, 8 Mg at 2.94 to 3.21 Å and 3 In (1 at 3.01 and 2 at 3.39 Å) [distorted anticuboctahedron]", "In3": "1 Rh at 2.86 Å, 8 Mg at 2.93 to 3.19 Å and 3 In (1 at 3.04 and 2 at 3.39 Å) [distorted anticuboctahedron]"}, "shortest_distances_of_other_pairs_Å": {"Rh–Rh": 3.39}, "lowest_mixture_of_other_formulas": [{"formula": "Mg2RhIn3", "space_group": "Pmma", "share_of_atoms": 0.5, "formation_energy_eV_per_atom": -0.337, "structure_is_by_analogy": true}, {"formula": "Mg3RhIn", "space_group": "Cmcm", "share_of_atoms": 0.417, "formation_energy_eV_per_atom": -0.377, "structure_is_by_analogy": true}, {"formula": "MgIn", "space_group": "P4/mmm", "share_of_atoms": 0.083, "formation_energy_eV_per_atom": -0.136, "structure_is_from": "the Materials Project"}], "energy_above_that_mixture_meV_per_atom": 34}, "structure": {"cell": {"a": 13.771, "b": 20.528, "c": 3.388}, "sites": [["Mg", "2a", 0, 0, 0], ["Mg", "4g", 0.3118, 0, 0], ["Mg", "4i", 0, 0.1564, 0], ["Mg", "4i", 0, 0.3729, 0], ["Mg", "8p", 0.2522, 0.3298, 0], ["Rh", "8q", 0.1461, 0.4019, 0.5], ["In", "2c", 0.5, 0, 0.5], ["In", "8q", 0.1091, 0.2623, 0.5], ["In", "8q", 0.1496, 0.074, 0.5]], "relaxed_in": "r²SCAN", "before_relaxation": {"source": "a calculated one from the Alexandria database", "space_group": "Cmmm", "cell": {"a": 13.716, "b": 20.132, "c": 3.589}, "sites": [["Mg", "2a", 0, 0, 0], ["Mg", "4g", 0.3104, 0, 0], ["Mg", "4i", 0, 0.1595, 0], ["Mg", "4i", 0, 0.3723, 0], ["Mg", "8p", 0.2483, 0.3316, 0], ["Rh", "8q", 0.1451, 0.4034, 0.5], ["In", "2c", 0.5, 0, 0.5], ["In", "8q", 0.1117, 0.2614, 0.5], ["In", "8q", 0.147, 0.0761, 0.5]]}}, "notes_on_the_results": {"notes": ["No lower state came from starting with parallel or opposed spins."]}, "run_times": {"relaxation_and_ground_state": ["The learned potential PET-MAD, first guess at the structure, which DFT may not use (24 atoms): 15 s on 4 vCPUs (AMD EPYC).", "r²SCAN single point, 3 runs (24 atoms): from 26 s (72 k-points, light settings) to 34 s (20 k-points, spin-polarised) on 4 vCPUs (AMD EPYC), summing to 88 s.", "r²SCAN single point, 20 runs: from 8 s (24 atoms, 81 k-points, light settings) to 29 s (48 atoms, 45 k-points, spin-polarised, light settings) on 16 vCPUs (AMD EPYC), summing to 5.5 min.", "r²SCAN relaxation, 6 runs (24 atoms): from 8 s (40 k-points, 2 steps) to 36 s (192 k-points, 7 steps) on 16 vCPUs (AMD EPYC), summing to 2.0 min.", "r²SCAN single point with band energies (24 atoms, 108 k-points, bands at 104 k-points): 35 s on 16 vCPUs (AMD EPYC).", "Together these used 2.3 vCPU-hours."]}}